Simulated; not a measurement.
{"formula": "KBr2Cl6", "space_group": "C2/c", "property": "magnetic ground state among collinear orders", "method": {"name": "r²SCAN+rVV10", "program": "dft", "known_error": "On oxides and halides that come out as metals without a U in our tests, it told rightly whether a magnet has a net moment or is an antiferromagnet in 25 of 44, and gave moments to 32 of 38 that have no magnetic order. Its competing phases and elements may have used any of our builds. Put on one zero, their energies agreed within 0.13 meV per atom in nine of ten, but about one magnetic run in fifty ended in another state."}, "notes": ["The moments are spins alone, and a site's is that within a sphere whose radius is about 0.4 of its atom's shortest bond.", "A label such as Cl1 counts that element's sites, in the structure's order.", "Without a U, r²SCAN+rVV10 can turn an insulating oxide or halide with moments into a metal.", "r²SCAN+rVV10 can give a metal moments that are too large, or that the real one lacks, and can choose the wrong order."], "caution": "Some of these results are doubtful; see the notes after them.", "structure": {"cell": {"a": 11.767, "b": 12.938, "c": 10.434, "beta": 139.53}, "sites": [["K", "4e", 0, 0.0606, 0.25], ["Br", "8f", 0.1162, 0.2887, 0.0138], ["Cl", "8f", 0.1018, 0.1075, 0.0342], ["Cl", "8f", 0.1277, 0.4675, -0.0048], ["Cl", "8f", 0.2241, 0.2702, 0.3837]], "relaxed_in": "r²SCAN+rVV10", "starting_structure": "a calculated one from the Alexandria database"}, "values": {"magnetic_order": "ferromagnetic", "kind_of_order_is_decided_in_this_method": false, "net_moment_μB_per_formula_unit": 1.0, "magnetisation_T": 0.045, "site_moments_μB": {"Br": 0.12, "Cl1": 0.06, "Cl2": 0.19}, "spin_polarisation_at_fermi_level_percent": -79, "whole_band_gap_of_the_insulating_spin_eV": 2.2, "list_of_orders": [{"order": "parallel spins", "energy_meV_per_magnetic_atom": 0}, {"order": "spins opposed in all of the Cl2–Cl2 pairs at 3.44 Å", "energy_meV_per_magnetic_atom": 2.4}, {"order": "no moments", "energy_meV_per_magnetic_atom": 6.1}]}, "ground_state": {"method": "r²SCAN+rVV10", "program": "dft", "energy_above_hull_meV_per_atom": 81}, "notes_on_the_results": {"notes": ["A second start reached a lower form with another magnetic state, so the kind of order isn't decided.", "By their coarse meshes of k-points, the list's energies can be several meV off.", "The polarisation is averaged over about 0.1 eV, and is negative since it favours the minority spin.", "The crystal's relaxation moved far from the starting structure.", "Started from a learned potential's guess instead, DFT relaxes the crystal into another form, with space group C2/c and 27.88 Å³ per atom, which is 6 meV per atom lower, and which the energy above the hull doesn't count. That form is antiferromagnetic, with moments of up to 0.32 μB within atomic spheres.", "The magnetic order is undecided, since the lowest states are too close to rank with confidence. One of them has opposed spins and no net moment, and the values are for another.", "No state is clearly lower than this one, of those found from 15 collinear starts. The list's distances and energies, per magnetic atom, are from rougher runs with fewer k-points, on the structure relaxed from parallel spins. With the full k-points, and relaxed only where that promised a gain, the best other state lies 2.2 meV per magnetic atom higher. One rougher run, whose opposed spins are slight within the atomic spheres, ended 3.2 meV per magnetic atom above parallel spins, and isn't counted among the other states. The atoms that count as magnetic here are all of the Br and 1/3 of the Cl.", "It is a half-metal, with its gap in the majority spin. The polarisation's average reaches an edge of that gap, so the polarisation isn't a half-metal's 100% in the other spin, and the crystal may only be near one."]}}